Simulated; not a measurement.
{"formula": "C5H6BrClN4", "space_group": "C2/c", "property": "refractive index and optical absorption", "method": {"name": "r²SCAN+rVV10 by independent particles, moved to HSE06's gap, without excitons, local fields, phonons or spin–orbit coupling", "program": "dft", "known_error": "In our tests on three crystals of molecules or rare-gas atoms the refractive index was 6 to 9% too high, partly because their relaxed cells are denser than the measured ones."}, "notes": ["Local fields, which are strong in a molecule or a molecular ion, would lower the index most along its bonds, and can halve the birefringence.", "The onsets rest on HSE06's gap, which is too narrow in such crystals, and leave out excitons, which lower a real edge and so take back much of that error, or reverse it. In our two tests, that gap lay 0.3 and 0.4 eV above the measured edge of absorption.", "Coordinates of k are in the reciprocal axes of the conventional cell.", "The remaining notes are on the crystal's structure and ground state.", "In a crystal of molecules, the gap in r²SCAN+rVV10 was typically 35 to 45% narrower than by G₀W₀ in our tests."], "structure": {"cell": {"a": 9.544, "b": 10.669, "c": 15.008, "beta": 105.15}, "sites": [["C", "8f", 0.1164, 0.0507, 0.3968], ["C", "8f", 0.1164, 0.354, 0.5371], ["C", "8f", 0.189, 0.4153, 0.482], ["C", "8f", 0.1921, 0.3421, 0.6318], ["C", "8f", 0.2186, 0.2461, 0.7827], ["H", "8f", 0.0763, 0.0382, 0.1979], ["H", "8f", 0.0742, 0.0133, 0.5877], ["H", "8f", 0.0482, 0.2225, 0.6613], ["H", "8f", 0.1712, 0.1631, 0.8056], ["H", "8f", 0.1686, 0.2736, 0.2156], ["H", "8f", 0.2164, 0.3232, 0.8302], ["N", "8f", 0.0184, 0.0023, 0.1363], ["N", "8f", 0.1357, 0.2761, 0.6899], ["N", "8f", 0.1776, 0.1046, 0.3355], ["N", "8f", 0.1782, 0.0387, 0.488], ["Br", "8f", 0.0686, 0.2818, 0.0066], ["Cl", "8f", 0.1084, 0.4347, 0.3648]], "relaxed_in": "r²SCAN+rVV10", "starting_structure": "a measured one from the Crystallography Open Database"}, "values": {"refractive_index_at_long_wavelengths": 1.84, "electronic_permittivity": 3.39, "refractive_index_at_589_nm": 1.89, "refractive_index_at_589_nm_by_polarisation": {"along b": 1.72, "at 19° from c": 1.94, "at 34° from a": 1.99}, "birefringence_at_long_wavelengths": 0.25, "birefringence_at_589_nm": 0.269, "abbe_number": 22, "onset_of_direct_absorption_at_1_per_μm_eV": 4.33, "onset_above_band_gap_eV": 0.01, "onset_of_direct_absorption_at_10_per_μm_eV": 4.38, "direct_absorption_at_589_nm_per_μm": 0, "efficiency_of_an_ideal_solar_cell_0.5_μm_thick_by_direct_absorption_percent": 0.0}, "ground_state": {"method": "r²SCAN+rVV10", "program": "dft", "energy_above_hull_meV_per_atom": 236, "magnetic_order": "none"}, "notes_on_the_results": {"notes": ["Every transition is moved up by 0.81 eV, which makes the least direct gap 4.33 eV, as in HSE06. That is also its band gap, to within 0.02 eV.", "The transition across r²SCAN+rVV10's least direct gap, at a point near k = (0, 0.53, 0), is weak: its Kane energy 2|p|²/m is 0.07 eV, as a mean over polarisations. The first transition at that point whose mean Kane energy is 1 eV or more lies 0.27 eV higher. But absorption is strong just above that gap, so the transition across the least direct gap doesn't describe the edge.", "The polarisations' onsets lie close together: their spread, from where one reaches 1 per μm to where all do, is 0.02 eV.", "Up to 11 eV, the mean ε₂, smoothed by 0.1 eV, has peaks of 4.2 at 4.7 eV, 2.7 at 5.4 eV, 3.5 at 6.2 eV and 3.0 at 7.2 eV."]}, "run_times": {"this_property": ["HSE06 single point with band energies (68 atoms, 9 k-points, bands at 7 k-points): 2.2 min on 16 vCPUs (Intel Xeon).", "r²SCAN+rVV10 single point with independent-particle optics (68 atoms, 24 k-points, 12-point k-mesh for the optics, 292 bands, k·p interpolation between the k-points): 31 s on 16 vCPUs (AMD EPYC).", "r²SCAN+rVV10 single point with independent-particle optics (68 atoms, 24 k-points, 1 k-point for the optics, 106 empty bands): 63 s on 16 vCPUs (Intel Xeon).", "Together these used 61 vCPU-minutes."]}}